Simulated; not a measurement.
{"series": "the step X–H + H′₂ → X–H′ + HH′ (X is the site's own atom), at the dangling bonds in a stack of Al₂O₃ on Ge(001)", "what_changes": "the site", "about": "These values are gathered from the members' own records, and the series may have further members that aren't given here. A pair of members is compared in the methods that have both. The methods disagree on it if two put it in opposite orders, each by more than any stated margin, and it's otherwise too close to tell if one is within that margin. Signs are counted likewise. A percentage is null where the mean size is within the margin. Agreement between methods doesn't show that they're right.", "quantities": [{"quantity": "the barrier from the start, in eV", "methods_and_checks": ["Plane-wave PAW DFT, with waves that fade out about a cutoff of 510 eV and end at 561, the one k-point (¼, ¼, ¼) and 0.01 eV of Gaussian smearing. A learned potential proposed each route, and r²SCAN and HSE06 each relaxed its ends and its elastic band, unless a member's note says otherwise. The other hybrids are single points on HSE06's path, and the other functionals on r²SCAN's. Each member has its own lowest route, so the partner atoms can differ, as well as what the series changes. A route has a start and an end. Each is this route's own local minimum, with the reactants or the products side by side, and their lowest form can lie well under it. Against 10 measured activation energies of H₂'s reaction with dangling bonds and of the H's loss, with zero-point terms, HSE06 was 0.35 eV off on average (16% of their size). That missed our marks, but beat predicting no change between like cases. The others' mean misses were: HISS 0.36 eV (17%), r²SCAN 0.39 eV (18%). At the Si and Ge of a channel, its barriers counted from H₂ in the gas were on average 0.33 eV too low (21%), and its energies to free an H atom 0.48 eV too high (18%). Some of the measured barriers count from H₂ dissolved in the oxide, which could move that first error by 0.1 eV (6%) either way. Those are all in Si, SiGe, SiC or SiO₂, and no other material's, passivant's or step's energy was checked. "], "members": [{"member": "a dangling bond on Ge, backed by three Ge, at H104, 0.7 Å into the Ge from interface 1, the upper (001) face of Ge under Al₂O₃", "note": "The two functionals' paths differ, so only the values on HSE06's, whose climbed top is the lower, are given here. In HSE06 and r²SCAN the program warned that an end may lie above its minimum, which would make the barrier from it too low. In HSE06 the path from the end has to climb at least 1.17 eV out of a well past the top, which is more than its barrier. So no rate is given that way. In HSE06 the path passes a well of at least 1.17 eV, so it is more than one step, and only one of its tops was climbed. In HSE06 the path dips at least 1.17 eV under its start on that side of the top, so the barrier from that dip is higher. In r²SCAN the path passes a well of at least 1.08 eV, so it is more than one step, and only one of its tops was climbed. In r²SCAN the path dips at least 1.08 eV under its start on that side of the top, so the barrier from that dip is higher. HSE06's band came to another top than r²SCAN's, with an atom over 0.7 Å away. So their barriers differ by the route as well as by the functional, and the top's vibrations aren't those of HSE06's.", "HSE06": 0.24, "HISS": 0.29}, {"member": "a dangling bond on Ge, backed by two Ge and one O, at H114, 0.3 Å into the Ge from interface 2, the lower (001) face of Ge under Al₂O₃", "note": "In HSE06 the path passes a well of at least 0.67 eV, so it is more than one step, and only one of its tops was climbed. In r²SCAN the path passes a well of at least 0.85 eV, so it is more than one step, and only one of its tops was climbed.", "HSE06": 1.79, "HISS": 2.06, "r²SCAN": 1.68, "r²SCAN+rVV10": 1.67, "RPBE": 1.55}], "agreement": {"margin": 0.05, "all methods": {"on_each_member's_sign": {"agree": 2, "disagree": 0}, "on_each_pair's_order": {"agree": 1, "disagree": 0}}, "HISS against HSE06": {"on_each_member's_sign": {"agree": 2, "disagree": 0}, "on_each_pair's_order": {"agree": 1, "disagree": 0}, "mean_difference": 0.16, "mean_absolute_difference_as_percent_of_the_mean_size": 15.8, "mean_absolute_difference_in_changes_between_members_as_percent_of_their_mean_size": 14.2}}}, {"quantity": "the reverse barrier, in eV", "methods_and_checks": ["Plane-wave PAW DFT, with waves that fade out about a cutoff of 510 eV and end at 561, the one k-point (¼, ¼, ¼) and 0.01 eV of Gaussian smearing. A learned potential proposed each route, and r²SCAN and HSE06 each relaxed its ends and its elastic band, unless a member's note says otherwise. The other hybrids are single points on HSE06's path, and the other functionals on r²SCAN's. Each member has its own lowest route, so the partner atoms can differ, as well as what the series changes. A route has a start and an end. Each is this route's own local minimum, with the reactants or the products side by side, and their lowest form can lie well under it. Against 10 measured activation energies of H₂'s reaction with dangling bonds and of the H's loss, with zero-point terms, HSE06 was 0.35 eV off on average (16% of their size). That missed our marks, but beat predicting no change between like cases. The others' mean misses were: HISS 0.36 eV (17%), r²SCAN 0.39 eV (18%). At the Si and Ge of a channel, its barriers counted from H₂ in the gas were on average 0.33 eV too low (21%), and its energies to free an H atom 0.48 eV too high (18%). Some of the measured barriers count from H₂ dissolved in the oxide, which could move that first error by 0.1 eV (6%) either way. Those are all in Si, SiGe, SiC or SiO₂, and no other material's, passivant's or step's energy was checked. "], "members": [{"member": "a dangling bond on Ge, backed by three Ge, at H104, 0.7 Å into the Ge from interface 1, the upper (001) face of Ge under Al₂O₃", "note": "The two functionals' paths differ, so only the values on HSE06's, whose climbed top is the lower, are given here. In HSE06 and r²SCAN the program warned that an end may lie above its minimum, which would make the barrier from it too low. In HSE06 the path from the end has to climb at least 1.17 eV out of a well past the top, which is more than its barrier. So no rate is given that way. In HSE06 the path passes a well of at least 1.17 eV, so it is more than one step, and only one of its tops was climbed. In HSE06 the path dips at least 1.17 eV under its start on that side of the top, so the barrier from that dip is higher. In r²SCAN the path passes a well of at least 1.08 eV, so it is more than one step, and only one of its tops was climbed. In r²SCAN the path dips at least 1.08 eV under its start on that side of the top, so the barrier from that dip is higher. HSE06's band came to another top than r²SCAN's, with an atom over 0.7 Å away. So their barriers differ by the route as well as by the functional, and the top's vibrations aren't those of HSE06's.", "HSE06": 0.24, "HISS": 0.29}, {"member": "a dangling bond on Ge, backed by two Ge and one O, at H114, 0.3 Å into the Ge from interface 2, the lower (001) face of Ge under Al₂O₃", "note": "In HSE06 the path passes a well of at least 0.67 eV, so it is more than one step, and only one of its tops was climbed. In r²SCAN the path passes a well of at least 0.85 eV, so it is more than one step, and only one of its tops was climbed.", "HSE06": 1.79, "HISS": 2.06, "r²SCAN": 1.68, "r²SCAN+rVV10": 1.67, "RPBE": 1.55}], "agreement": {"margin": 0.05, "all methods": {"on_each_member's_sign": {"agree": 2, "disagree": 0}, "on_each_pair's_order": {"agree": 1, "disagree": 0}}, "HISS against HSE06": {"on_each_member's_sign": {"agree": 2, "disagree": 0}, "on_each_pair's_order": {"agree": 1, "disagree": 0}, "mean_difference": 0.16, "mean_absolute_difference_as_percent_of_the_mean_size": 15.8, "mean_absolute_difference_in_changes_between_members_as_percent_of_their_mean_size": 14.2}}}, {"quantity": "the reaction energy, in eV", "methods_and_checks": ["Plane-wave PAW DFT, with waves that fade out about a cutoff of 510 eV and end at 561, the one k-point (¼, ¼, ¼) and 0.01 eV of Gaussian smearing. A learned potential proposed each route, and r²SCAN and HSE06 each relaxed its ends and its elastic band, unless a member's note says otherwise. The other hybrids are single points on HSE06's path, and the other functionals on r²SCAN's. Each member has its own lowest route, so the partner atoms can differ, as well as what the series changes. A route has a start and an end. Each is this route's own local minimum, with the reactants or the products side by side, and their lowest form can lie well under it. Against 10 measured activation energies of H₂'s reaction with dangling bonds and of the H's loss, with zero-point terms, HSE06 was 0.35 eV off on average (16% of their size). That missed our marks, but beat predicting no change between like cases. The others' mean misses were: HISS 0.36 eV (17%), r²SCAN 0.39 eV (18%). At the Si and Ge of a channel, its barriers counted from H₂ in the gas were on average 0.33 eV too low (21%), and its energies to free an H atom 0.48 eV too high (18%). Some of the measured barriers count from H₂ dissolved in the oxide, which could move that first error by 0.1 eV (6%) either way. Those are all in Si, SiGe, SiC or SiO₂, and no other material's, passivant's or step's energy was checked. "], "members": [{"member": "a dangling bond on Ge, backed by three Ge, at H104, 0.7 Å into the Ge from interface 1, the upper (001) face of Ge under Al₂O₃", "note": "In HSE06 and r²SCAN the program warned that an end may lie above its minimum, which would make the barrier from it too low. In HSE06 the path from the end has to climb at least 1.17 eV out of a well past the top, which is more than its barrier. So no rate is given that way. In HSE06 the path passes a well of at least 1.17 eV, so it is more than one step, and only one of its tops was climbed. In HSE06 the path dips at least 1.17 eV under its start on that side of the top, so the barrier from that dip is higher. In r²SCAN the path passes a well of at least 1.08 eV, so it is more than one step, and only one of its tops was climbed. In r²SCAN the path dips at least 1.08 eV under its start on that side of the top, so the barrier from that dip is higher. HSE06's band came to another top than r²SCAN's, with an atom over 0.7 Å away. So their barriers differ by the route as well as by the functional, and the top's vibrations aren't those of HSE06's.", "HSE06": 0.0, "HISS": 0.0, "r²SCAN": 0.0, "r²SCAN+rVV10": 0.0, "RPBE": 0.0}, {"member": "a dangling bond on Ge, backed by two Ge and one O, at H114, 0.3 Å into the Ge from interface 2, the lower (001) face of Ge under Al₂O₃", "note": "In HSE06 the path passes a well of at least 0.67 eV, so it is more than one step, and only one of its tops was climbed. In r²SCAN the path passes a well of at least 0.85 eV, so it is more than one step, and only one of its tops was climbed.", "HSE06": 0.0, "HISS": 0.0, "r²SCAN": 0.0, "r²SCAN+rVV10": 0.0, "RPBE": 0.0}], "agreement": {"margin": 0.05, "all methods": {"on_each_member's_sign": {"agree": 0, "disagree": 0, "too_close_to_tell": 2}, "on_each_pair's_order": {"agree": 0, "disagree": 0, "too_close_to_tell": 1}}, "HISS against HSE06": {"on_each_member's_sign": {"agree": 0, "disagree": 0, "too_close_to_tell": 2}, "on_each_pair's_order": {"agree": 0, "disagree": 0, "too_close_to_tell": 1}, "mean_difference": 0.0, "mean_absolute_difference_as_percent_of_the_mean_size": null, "mean_absolute_difference_in_changes_between_members_as_percent_of_their_mean_size": null}, "r²SCAN against HSE06": {"on_each_member's_sign": {"agree": 0, "disagree": 0, "too_close_to_tell": 2}, "on_each_pair's_order": {"agree": 0, "disagree": 0, "too_close_to_tell": 1}, "mean_difference": 0.0, "mean_absolute_difference_as_percent_of_the_mean_size": null, "mean_absolute_difference_in_changes_between_members_as_percent_of_their_mean_size": null}, "r²SCAN+rVV10 against HSE06": {"on_each_member's_sign": {"agree": 0, "disagree": 0, "too_close_to_tell": 2}, "on_each_pair's_order": {"agree": 0, "disagree": 0, "too_close_to_tell": 1}, "mean_difference": 0.0, "mean_absolute_difference_as_percent_of_the_mean_size": null, "mean_absolute_difference_in_changes_between_members_as_percent_of_their_mean_size": null}, "RPBE against HSE06": {"on_each_member's_sign": {"agree": 0, "disagree": 0, "too_close_to_tell": 2}, "on_each_pair's_order": {"agree": 0, "disagree": 0, "too_close_to_tell": 1}, "mean_difference": 0.0, "mean_absolute_difference_as_percent_of_the_mean_size": null, "mean_absolute_difference_in_changes_between_members_as_percent_of_their_mean_size": null}}}, {"quantity": "the top's height over the separated reactants, with the site neutral, any molecule in the gas and any carrier at the band edge of Ge, in eV", "methods_and_checks": ["Plane-wave PAW DFT, with waves that fade out about a cutoff of 510 eV and end at 561, the one k-point (¼, ¼, ¼) and 0.01 eV of Gaussian smearing. A learned potential proposed each route, and r²SCAN and HSE06 each relaxed its ends and its elastic band, unless a member's note says otherwise. The other hybrids are single points on HSE06's path, and the other functionals on r²SCAN's. Each member has its own lowest route, so the partner atoms can differ, as well as what the series changes. A route has a start and an end. Each is this route's own local minimum, with the reactants or the products side by side, and their lowest form can lie well under it. Against 10 measured activation energies of H₂'s reaction with dangling bonds and of the H's loss, with zero-point terms, HSE06 was 0.35 eV off on average (16% of their size). That missed our marks, but beat predicting no change between like cases. The others' mean misses were: HISS 0.36 eV (17%), r²SCAN 0.39 eV (18%). At the Si and Ge of a channel, its barriers counted from H₂ in the gas were on average 0.33 eV too low (21%), and its energies to free an H atom 0.48 eV too high (18%). Some of the measured barriers count from H₂ dissolved in the oxide, which could move that first error by 0.1 eV (6%) either way. Those are all in Si, SiGe, SiC or SiO₂, and no other material's, passivant's or step's energy was checked. "], "members": [{"member": "a dangling bond on Ge, backed by three Ge, at H104, 0.7 Å into the Ge from interface 1, the upper (001) face of Ge under Al₂O₃", "note": "The two functionals' paths differ, so only the values on HSE06's, whose climbed top is the lower, are given here. In HSE06 and r²SCAN the program warned that an end may lie above its minimum, which would make the barrier from it too low. In HSE06 the path from the end has to climb at least 1.17 eV out of a well past the top, which is more than its barrier. So no rate is given that way. In HSE06 the path passes a well of at least 1.17 eV, so it is more than one step, and only one of its tops was climbed. In HSE06 the path dips at least 1.17 eV under its start on that side of the top, so the barrier from that dip is higher. In r²SCAN the path passes a well of at least 1.08 eV, so it is more than one step, and only one of its tops was climbed. In r²SCAN the path dips at least 1.08 eV under its start on that side of the top, so the barrier from that dip is higher. HSE06's band came to another top than r²SCAN's, with an atom over 0.7 Å away. So their barriers differ by the route as well as by the functional, and the top's vibrations aren't those of HSE06's.", "HSE06": 0.41, "HISS": 0.41}, {"member": "a dangling bond on Ge, backed by two Ge and one O, at H114, 0.3 Å into the Ge from interface 2, the lower (001) face of Ge under Al₂O₃", "note": "In HSE06 the path passes a well of at least 0.67 eV, so it is more than one step, and only one of its tops was climbed. In r²SCAN the path passes a well of at least 0.85 eV, so it is more than one step, and only one of its tops was climbed.", "HSE06": 2.15, "HISS": 2.33, "r²SCAN": 1.97, "r²SCAN+rVV10": 1.85, "RPBE": 2.26}], "agreement": {"margin": 0.05, "all methods": {"on_each_member's_sign": {"agree": 2, "disagree": 0}, "on_each_pair's_order": {"agree": 1, "disagree": 0}}, "HISS against HSE06": {"on_each_member's_sign": {"agree": 2, "disagree": 0}, "on_each_pair's_order": {"agree": 1, "disagree": 0}, "mean_difference": 0.09, "mean_absolute_difference_as_percent_of_the_mean_size": 7.0, "mean_absolute_difference_in_changes_between_members_as_percent_of_their_mean_size": 10.3}}}]}